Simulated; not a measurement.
{"formula": "SmPtGe2", "space_group": "Immm", "property": "Bader charges", "method": {"name": "r²SCAN, with Bader's analysis of the density", "program": "our DFT code", "known_error": "In our tests on ten compounds of lanthanides with 4f in the core, our DFT code's charge on the lanthanide was 0.03 to 0.08 e higher than VASP's, and no other element's differed by more."}, "notes": ["Sites are numbered by element in the order of the structure's list, and are given only where an element's atoms differ by 0.05 e or more.", "A Bader charge is not an oxidation state: in a salt it's usually smaller, and in an alloy it also counts how the atoms share the space.", "Our own script averages the atoms' charges, and gives any maximum of the density on a bond between two like atoms of a non-metal or metalloid to those atoms.", "Electrons between the atoms, as in an electride, count as an atom's unless the density has a maximum there.", "The values leave out spin–orbit coupling.", "The remaining notes are on the crystal's structure and ground state.", "Sm is calculated as trivalent, with its 4f electrons held in the core, so their moment and levels are left out. Its PAW file is pslibrary's, regenerated with an added f projector that was set by agreement with VASP.", "The ground state's values with spin–orbit coupling are our DFT code's without it, plus the changes that VASP finds in r²SCAN, since our DFT code can't add it with our PAW files that hold 4f electrons in the core."], "caution": "The crystal's structure or ground state is in some doubt; see the notes after the results.", "values": {"mean_charges_e": {"Sm": 1.6, "Pt": -1.3, "Ge": -0.15}, "charges_of_unlike_sites_e": {"Sm1": 1.65, "Sm2": 1.56, "Ge1": -0.13, "Ge2": -0.61, "Ge3": 0.06}, "mean_basin_volumes_Å3": {"Sm": 18.5, "Pt": 22.9, "Ge": 18.9}}, "structure": {"cell": {"a": 4.383, "b": 8.755, "c": 16.49}, "sites": [["Sm", "4g", 0, 0.2404, 0], ["Sm", "4i", 0, 0, 0.2019], ["Pt", "8l", 0, 0.2467, 0.3509], ["Ge", "4i", 0, 0, 0.4268], ["Ge", "4j", 0.5, 0, 0.0741], ["Ge", "8l", 0, 0.3494, 0.1999]], "relaxed_in": "r²SCAN", "starting_structure": "a calculated one from the Materials Project"}, "ground_state": {"method": "r²SCAN", "program": "our DFT code", "energy_above_hull_meV_per_atom": 0, "magnetic_order_without_4f_moments": "none"}, "notes_on_the_results": {"notes": ["The remaining notes are on the crystal's structure and ground state.", "Learned potentials relaxed some other structures of this formula and put them higher, and DFT didn't calculate them, so one may still be lower."]}, "run_times": {"this_property": ["Our DFT code, r²SCAN single point with Bader charges (16 atoms, 288 k-points): 28 s on 16 vCPUs (AMD EPYC)."]}}